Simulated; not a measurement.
{"formula": "GdBiO4", "space_group": "P2_1/c", "property": "surface energy and band edges", "of": {"face": "(0 0 1)", "termination": "O, with GdO at 0.31 Å beneath it as cut"}, "method": {"name": "r²SCAN on a slab, with HSE06 for the band edges that are marked so", "program": "dft", "known_error": "Magnets with a gap are untested, and on ten faces of other crystals ionisation energies were on average 0.8 eV too low in r²SCAN and 0.4 eV off in HSE06, and up to 1.7 and 1.1 too low."}, "notes": ["The slab was started in the crystal's magnetic order, and no other was tried at the face.", "The band edges are the crystal's own, and leave out the face's states in the gap.", "The moments are sizes, for each element's outermost atoms, however deep those lie. Each is within a sphere whose radius is about 0.4 of its atom's shortest bond, so a change in that bond at the face changes the value by that alone.", "The cut breaks 9.3 Gd–O (2.29 to 2.56 Å) and 4.7 Bi–O (2.09 Å) bonds per nm², for the two new faces together.", "The slab's atoms weren't shaken in DFT, so any distortion that orders the orbitals at the face may have been missed. In our tests with a U on six faces whose ions have a choice of orbitals, shaking lowered two surface energies, by 12 and 23%.", "The slab is bare and stoichiometric. A learned potential (PET-OMat, with Tb for Gd) chose its cut and starting positions, from which r²SCAN relaxed it, with its middle held. A reconstruction may have been missed.", "The remaining notes are on the crystal's structure and ground state.", "The gap in r²SCAN is typically 20 to 30% too narrow, by our tests.", "r²SCAN can choose the wrong magnetic order, or give one to a crystal that really has none."], "caution": "Some of these results are doubtful; see the notes after them.", "structure": {"cell": {"a": 7.776, "b": 5.505, "c": 7.778, "beta": 96.8}, "sites": [["Gd", "4e", 0.1356, 0.2311, 0.3881], ["Bi", "4e", 0.3392, 0.7276, 0.182], ["O", "4e", 0.1109, 0.5083, 0.1664], ["O", "4e", 0.1625, 0.0006, 0.115], ["O", "4e", 0.3301, 0.6007, 0.9272], ["O", "4e", 0.4214, 0.0987, 0.8188]], "relaxed_in": "r²SCAN", "starting_structure": "a guess, made by putting other elements into another crystal's structure, and relaxing or resizing it with learned potentials", "slab": {"atoms": 72, "thickness_A": 23.2, "surface_cell": {"a": 5.5, "b": 7.78, "gamma": 90.0}}}, "values": {"surface_energy_J_per_m2": 1.19, "ionisation_energy_eV": 6.5, "electron_affinity_eV": 5.21, "ionisation_energy_hse06_eV": 7.25, "electron_affinity_hse06_eV": 5.05, "gap_at_face_eV": 0.89, "filled_surface_states_above_valence_top_eV": 0.4, "tensile_surface_stress_averaged_over_directions_N_per_m": 0.2, "outer_atoms_move_out_from_slab_middle_A": {"O": 0.0}, "moment_within_spheres_of_topmost_atoms_μB": {"Gd": 6.83}, "their_moment_within_spheres_in_the_crystal_μB": {"Gd": 6.85}}, "ground_state": {"method": "r²SCAN", "program": "dft", "energy_above_hull_meV_per_atom": 0, "magnetic_order": "antiferromagnetic", "kind_of_order_is_decided_in_this_method": false}, "notes_on_the_results": {"notes": ["The values leave out spin–orbit coupling, which takes the crystal's gap from 1.29 to 1.29 eV, and can move both band edges.", "Another cut of this face, which the learned potential puts about as low or lower, wasn't calculated to the end or failed a check.", "The remaining notes are on the crystal's structure and ground state.", "An estimate puts this formula's other structure higher. It rests on a stored DFT result in the DFT code's r²SCAN+rVV10, shifted by a fit to the scale of the DFT code's r²SCAN. Only the shift depends on a structure that a learned potential relaxed.", "The magnetic order is undecided, since the lowest states are too close to rank with confidence."]}, "run_times": {"this_property": ["The learned potential PET-OMat, first guess at the structure, which DFT may not use (24 atoms): 10 s on 4 vCPUs (AMD EPYC).", "The learned potential PET-OMat, screening and relaxations of candidate slabs, 4 runs (at most 96 atoms): from 93 s (1 face) to 11 min (13 faces) on 16 vCPUs, summing to 18 min.", "r²SCAN relaxation in a fixed cell, 6 runs (spin-polarised, cell with vacuum): from 68 s (48 atoms, 9 k-points, 5 steps) to 10 min (144 atoms, 6 k-points, 8 steps) on 16 vCPUs (AMD EPYC), summing to 30 min.", "r²SCAN single point, 19 runs (spin-polarised): from 20 s (24 atoms, 48 k-points) to 16 min (72 atoms, 70 k-points, cell with vacuum) on 16 vCPUs (AMD EPYC), summing to 65 min.", "r²SCAN single point (144 atoms, 40 k-points, spin-polarised, cell with vacuum): 31 min on 32 vCPUs (Intel Xeon).", "r²SCAN single point with band energies, 3 runs (spin-polarised, cell with vacuum): from 4.6 min (72 atoms, 18 k-points, bands at 22 k-points) to 16 min (144 atoms, 12 k-points, bands at 17 k-points) on 16 vCPUs (AMD EPYC), summing to 27 min.", "r²SCAN single point with band energies (24 atoms, 24 k-points, bands at 1 k-point, spin-polarised): 37 s on 4 vCPUs (AMD EPYC).", "HSE06 single point with band energies (24 atoms, 24 k-points, bands at 1 k-point, spin-polarised): 64 s on 16 vCPUs (AMD EPYC).", "HSE06 single point (96 atoms, 6 k-points, spin-polarised, cell with vacuum): 9.6 min on 32 vCPUs (AMD EPYC).", "HSE06 single point, 2 runs (48 atoms, spin-polarised, cell with vacuum): 3.8 min (9 k-points) and 5.2 min (6 k-points) on 16 vCPUs (AMD EPYC).", "Together these used 62 vCPU-hours.", "These runs were for 5 cuts of its faces together."]}}